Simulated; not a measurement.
{"material": "amorphous SiO₂/largely crystalline HfO₂ with an oxide layer of 75% Al and 25% V", "family": "dipole layers between amorphous silica and largely crystalline hafnia", "design": {"dopant": "V", "codopant": "Al", "share": 75}, "added_cations_1e14_per_cm2": {"Al": 5.44, "V": 1.81}, "method": "Learned potentials made this structure. NEP89 quenched the two films, and PET-MAD relaxed them, and then, with every mass set to 25 u, melted the middle of the stack at 5000 K, held it at 3200 K for 4.5 ps, cooled it to 1400 K in 9 ps and then to 100 K, and relaxed it. r²SCAN at 500 eV (PAW, Γ point, dipole correction) then relaxed it for up to 12 steps, towards 0.12 eV/Å. Atoms tagged 0 stayed where the potentials put them, and those tagged 2 moved as one body. The undoped stacks' and crystalline oxides' values were calculated beforehand in the DFT code, with the same PAW files. A threshold shift is the vacuum step of a blank, which is the same stack with a layer of HfO₂, less this stack's.", "check_against_measurements": "This method missed its check: for six elements, differences between mean shifts were 0.32 V off, where 0.25 was allowed and predicting no change gives 0.44. That supports a large change's direction, and not its size. The other quantities are unchecked. Measured with Al alone, in other stacks: +40 mV for each 10¹⁴/cm² (Suarez-Segovia et al., IEEE Electron Device Letters), and +0.12 V for 0.56 nm of its oxide (Zheng et al., IEEE Transactions on Electron Devices, 2022). No measured shift was compared for V.", "limits": "There is no silicon channel, gate metal or fixed charge, and the layer was put at the interface by hand. The potentials have no explicit long-range electrostatics. PET-MAD's energies favour large dipoles more than r²SCAN's do, so it probably exaggerates differences between layers. The slab's free faces can set its gap. The melt's height is fixed by an assumed volume for each oxide, which the added thickness mostly repeats.", "note": "This is one small glass. Its step scatters from glass to glass by 0.6 to 1.2 V, depending on the layer, so only the mean of many is a prediction. A state's shares are as the DFT code divides it among the atoms, and another division would give other shares.", "zero_of_the_shifts": "The blank only adds HfO₂ to HfO₂, which should shift nothing, yet its vacuum step lies 0.26 ± 0.05 V from that of the stack with no layer, for an unknown cause. So the zero of these shifts is unsure by about that much, and those from the blank were mostly more negative than the measured ones.", "threshold_shift_of_all_cells_V": {"mean": 0.284, "standard_error": 0.077, "cells": 127, "mean_from_the_stack_with_no_layer": 0.555}, "r2SCAN": {"vacuum_step_hafnia_less_silica_eV": -1.444, "slab_gap_eV": 1.18, "highest_filled_state_shares": {"Si": 0.0, "O": 0.94, "Hf": 0.06, "V": 0.0, "Al": 0.0}, "lowest_empty_state_shares": {"Si": 0.01, "O": 0.27, "Hf": 0.01, "V": 0.71, "Al": 0.0}, "threshold_shift_V": 0.025, "largest_force_left_eV_per_angstrom": 0.069, "dopants": {"Al": {"effective_coordination_number": 4.1, "oxygen_bond_angstrom": 1.794, "share_of_its_oxygens_on_Si": 0.48, "share_of_its_oxygens_on_Hf": 0.56}, "V": {"effective_coordination_number": 3.73, "oxygen_bond_angstrom": 1.736, "share_of_its_oxygens_on_Si": 0.43, "share_of_its_oxygens_on_Hf": 0.43}}, "Si_O_Si_bridges": 38, "oxygens_on_one_Si": 20, "O_O_bonds": 0}, "structure_from_the_learned_potentials": {"cell_angstrom": [10.5, 10.5, 29.0], "elements": "Si O O Si Si Si Si O O Si Si O Si O O O O O O Si O O Si O O O O Si O Si O Si O O O O O O Si O O O Si O Si O Si Si O Si O Si Si O O Si O O O O O O O Si O Si O O O O O O O O O Hf Hf Hf O O O Hf O Hf O Hf O Hf Hf Hf O O O Hf O O Hf Hf O O Hf Hf O O O Hf O O Hf O O Hf O O O O O Hf Hf O O Hf O O Hf O O Hf Hf O O O O O O O O O O O Hf O O O O O V O Al O O O O Al O Al Al O Al O Al O O O V O", "tags": "0001100000110101011101100110010111110111010011111000110111100100101010101212122222122221221121121121212111221112112121221122122221112112112111221111111111111111111111", "positions_angstrom": [[0.76, 0.581, 6.016], [4.452, 4.374, 8.182], [8.65, 3.185, 6.905], [3.779, 0.704, 13.887], [9.748, 4.536, 10.702], [4.683, 7.5, 6.716], [5.706, 1.906, 6.109], [0.191, 9.733, 6.723], [2.17, 0.05, 5.364], [8.631, 1.666, 6.316], [6.562, 8.916, 10.123], [4.811, 6.497, 10.086], [9.533, 9.768, 7.866], [6.902, 3.532, 13.632], [4.379, 6.017, 6.103], [0.723, 4.195, 11.155], [1.183, 1.844, 6.942], [1.446, 10.118, 11.333], [8.79, 3.709, 11.705], [8.709, 0.95, 16.54], [5.341, 3.475, 5.844], [5.577, 9.962, 9.335], [6.289, 7.528, 12.811], [3.704, 10.429, 7.619], [3.813, 7.754, 8.072], [3.635, 10.204, 12.626], [9.424, 6.128, 10.936], [9.352, 4.511, 7.509], [2.787, 3.875, 6.205], [2.715, 3.612, 14.104], [4.206, 8.718, 5.725], [7.269, 3.262, 12.046], [10.27, 9.872, 9.307], [6.322, 4.074, 11.059], [1.336, 3.209, 14.915], [7.807, 10.193, 13.309], [7.197, 1.58, 5.566], [7.771, 9.878, 10.589], [3.6, 3.401, 9.262], [5.968, 8.462, 11.566], [8.646, 0.603, 7.559], [3.643, 4.178, 10.735], [1.56, 3.396, 7.153], [2.054, 3.38, 8.698], [3.511, 7.303, 9.635], [3.177, 2.194, 13.48], [9.454, 7.149, 12.15], [2.683, 9.193, 11.804], [3.385, 8.715, 10.434], [7.62, 7.162, 7.864], [9.89, 1.242, 5.323], [4.726, 0.668, 8.649], [8.044, 0.366, 11.874], [5.332, 0.874, 14.219], [8.622, 8.436, 7.861], [10.421, 9.942, 10.912], [7.073, 7.518, 9.405], [4.023, 1.841, 9.562], [5.44, 6.154, 12.748], [9.582, 4.357, 9.105], [0.354, 4.46, 6.874], [9.927, 8.564, 11.657], [4.675, 0.869, 5.389], [4.265, 4.461, 6.558], [9.619, 0.672, 11.599], [3.661, 10.243, 5.994], [2.227, 6.411, 10.105], [8.454, 5.859, 7.28], [10.228, 6.58, 13.501], [5.608, 1.663, 7.726], [7.14, 1.687, 11.733], [6.298, 7.531, 6.977], [10.148, 5.082, 20.07], [6.566, 1.623, 23.675], [4.726, 8.414, 20.071], [5.128, 1.622, 22.149], [3.168, 5.377, 17.166], [10.384, 5.117, 22.145], [6.24, 10.371, 21.862], [9.011, 5.116, 23.613], [3.715, 6.877, 21.669], [10.378, 1.621, 22.146], [5.079, 5.002, 19.965], [5.126, 8.623, 22.155], [3.713, 10.375, 21.666], [7.714, 10.37, 23.247], [8.973, 3.362, 21.662], [9.156, 6.77, 19.334], [7.716, 6.869, 23.247], [7.717, 3.366, 23.245], [1.365, 9.686, 17.663], [8.385, 5.021, 18.386], [3.755, 8.627, 23.627], [9.177, 3.318, 19.383], [8.993, 7.687, 15.584], [8.966, 6.872, 21.662], [0.673, 10.316, 19.455], [6.39, 1.683, 18.33], [1.314, 8.622, 23.674], [0.118, 3.478, 17.555], [2.464, 6.872, 23.251], [2.916, 7.263, 19.826], [6.249, 3.37, 21.854], [10.225, 1.615, 19.989], [5.25, 5.756, 16.835], [3.216, 3.231, 19.613], [1.0, 3.369, 21.854], [6.572, 5.118, 23.675], [5.911, 8.761, 18.504], [10.153, 7.357, 17.82], [3.794, 3.517, 17.805], [2.465, 3.369, 23.248], [3.95, 4.131, 15.076], [9.554, 10.132, 16.757], [0.993, 6.871, 21.861], [2.286, 9.146, 19.987], [0.991, 10.372, 21.86], [6.393, 4.987, 18.474], [2.461, 10.373, 23.251], [9.007, 8.622, 23.617], [6.033, 8.378, 14.199], [5.952, 4.173, 15.216], [3.756, 1.622, 23.623], [3.722, 3.368, 21.665], [3.11, 9.143, 16.607], [6.241, 6.872, 21.863], [1.32, 5.119, 23.674], [10.378, 8.622, 22.147], [5.133, 5.119, 22.15], [2.444, 4.932, 13.109], [2.476, 5.242, 19.221], [7.108, 3.148, 19.456], [8.963, 10.372, 21.66], [3.108, 0.017, 15.208], [4.15, 10.139, 18.148], [6.567, 8.621, 23.677], [7.091, 7.103, 18.845], [6.894, 10.354, 18.86], [1.314, 1.625, 23.675], [4.835, 1.635, 19.886], [1.894, 6.862, 14.371], [2.3, 1.356, 19.603], [3.76, 5.12, 23.619], [9.007, 1.616, 23.62], [6.889, 6.043, 15.089], [2.259, 7.916, 12.72], [10.435, 3.542, 15.914], [1.289, 8.319, 15.568], [3.596, 0.096, 19.79], [5.409, 8.635, 16.599], [6.373, 3.345, 16.945], [7.946, 7.115, 12.915], [9.372, 4.928, 15.448], [2.158, 5.079, 11.249], [9.459, 2.122, 15.603], [5.447, 7.229, 15.568], [6.589, 10.241, 14.541], [1.653, 5.496, 15.938], [0.04, 8.692, 16.761], [7.217, 0.559, 16.028], [5.137, 5.27, 11.202], [8.464, 1.791, 17.927], [3.279, 7.349, 17.895], [10.148, 8.67, 20.042], [8.691, 6.377, 14.72], [3.673, 7.24, 15.266]]}, "structure_after_r2SCAN": {"cell_angstrom": [10.5, 10.5, 29.0], "elements": "Si O O Si Si Si Si O O Si Si O Si O O O O O O Si O O Si O O O O Si O Si O Si O O O O O O Si O O O Si O Si O Si Si O Si O Si Si O O Si O O O O O O O Si O Si O O O O O O O O O Hf Hf Hf O O O Hf O Hf O Hf O Hf Hf Hf O O O Hf O O Hf Hf O O Hf Hf O O O Hf O O Hf O O Hf O O O O O Hf Hf O O Hf O O Hf O O Hf Hf O O O O O O O O O O O Hf O O O O O V O Al O O O O Al O Al Al O Al O Al O O O V O", "tags": "0001100000110101011101100110010111110111010011111000110111100100101010101212122222122221221121121121212111221112112121221122122221112112112111221111111111111111111111", "positions_angstrom": [[0.76, 0.581, 6.016], [4.452, 4.374, 8.182], [8.65, 3.185, 6.905], [3.879, 0.919, 13.671], [9.778, 4.591, 10.68], [4.683, 7.5, 6.716], [5.706, 1.906, 6.109], [0.191, 9.733, 6.723], [2.17, 0.05, 5.364], [8.631, 1.666, 6.316], [6.576, 8.926, 10.044], [4.727, 6.629, 10.184], [9.533, 9.768, 7.866], [6.828, 3.623, 13.459], [4.379, 6.017, 6.103], [0.739, 4.205, 11.134], [1.183, 1.844, 6.942], [1.457, 10.348, 11.32], [8.782, 3.825, 11.688], [8.737, 1.203, 16.513], [5.341, 3.475, 5.844], [5.559, 9.943, 9.295], [6.356, 7.595, 12.734], [3.704, 10.429, 7.619], [3.813, 7.754, 8.072], [3.763, 10.429, 12.391], [9.527, 6.21, 10.872], [9.352, 4.511, 7.509], [2.787, 3.875, 6.205], [2.773, 3.796, 13.949], [4.206, 8.718, 5.725], [7.252, 3.354, 11.894], [10.35, 9.89, 9.251], [6.345, 4.202, 10.895], [1.446, 3.319, 14.793], [7.817, 10.263, 13.041], [7.197, 1.58, 5.566], [7.794, 9.925, 10.393], [3.604, 3.399, 9.249], [6.003, 8.52, 11.501], [8.646, 0.603, 7.559], [3.65, 4.224, 10.695], [1.56, 3.396, 7.153], [2.054, 3.38, 8.698], [3.446, 7.39, 9.618], [3.332, 2.436, 13.274], [9.512, 7.273, 12.046], [2.723, 9.418, 11.683], [3.29, 8.863, 10.287], [7.62, 7.162, 7.864], [9.89, 1.242, 5.323], [4.726, 0.668, 8.649], [8.036, 0.472, 11.634], [5.417, 0.988, 14.1], [8.622, 8.436, 7.861], [10.467, 10.077, 10.839], [7.063, 7.486, 9.397], [4.028, 1.844, 9.568], [5.534, 6.188, 12.751], [9.582, 4.357, 9.105], [0.354, 4.46, 6.874], [9.969, 8.703, 11.588], [4.675, 0.869, 5.389], [4.265, 4.461, 6.558], [9.601, 0.821, 11.395], [3.661, 10.243, 5.994], [2.165, 6.48, 10.044], [8.454, 5.859, 7.28], [10.283, 6.761, 13.414], [5.608, 1.663, 7.726], [7.122, 1.791, 11.505], [6.298, 7.531, 6.977], [10.024, 5.451, 19.807], [6.389, 2.015, 23.392], [4.578, 8.834, 19.793], [4.951, 2.014, 21.866], [3.123, 5.658, 16.949], [10.206, 5.509, 21.862], [6.063, 10.763, 21.579], [8.834, 5.508, 23.33], [3.537, 7.269, 21.387], [10.201, 2.013, 21.863], [4.999, 5.566, 19.701], [4.948, 9.015, 21.872], [3.535, 10.767, 21.384], [7.536, 10.762, 22.964], [8.795, 3.754, 21.379], [9.095, 7.148, 19.083], [7.539, 7.261, 22.964], [7.54, 3.758, 22.962], [1.419, 9.986, 17.366], [8.311, 5.401, 18.087], [3.578, 9.019, 23.344], [9.019, 3.702, 19.142], [9.088, 7.947, 15.488], [8.789, 7.264, 21.38], [0.436, 10.684, 19.058], [6.147, 2.164, 18.167], [1.137, 9.014, 23.391], [0.218, 3.764, 17.414], [2.286, 7.264, 22.969], [2.756, 7.604, 19.536], [6.072, 3.762, 21.571], [10.062, 2.004, 19.696], [5.218, 6.068, 16.599], [2.964, 3.512, 19.367], [0.822, 3.761, 21.571], [6.395, 5.51, 23.392], [5.833, 9.206, 18.293], [10.321, 7.608, 17.681], [3.764, 3.813, 17.642], [2.288, 3.761, 22.965], [3.95, 4.374, 14.934], [9.623, 10.488, 17.158], [0.815, 7.263, 21.578], [2.087, 9.471, 19.691], [0.813, 10.764, 21.578], [6.319, 5.446, 18.257], [2.284, 10.765, 22.968], [8.83, 9.014, 23.334], [6.097, 8.512, 14.072], [5.947, 4.479, 14.964], [3.579, 2.014, 23.34], [3.544, 3.76, 21.383], [3.092, 9.438, 16.355], [6.064, 7.264, 21.58], [1.142, 5.511, 23.391], [10.2, 9.014, 21.864], [4.955, 5.511, 21.867], [2.463, 5.109, 12.971], [2.352, 5.546, 18.955], [6.937, 3.616, 19.23], [8.786, 10.764, 21.377], [3.079, 0.278, 14.925], [4.069, 10.508, 17.893], [6.39, 9.013, 23.394], [7.046, 7.534, 18.568], [6.755, 10.844, 18.598], [1.137, 2.017, 23.393], [4.623, 2.029, 19.658], [1.881, 7.074, 14.196], [2.108, 1.652, 19.276], [3.583, 5.512, 23.336], [8.829, 2.008, 23.337], [7.02, 6.299, 15.018], [2.324, 8.153, 12.608], [10.557, 3.749, 15.78], [1.254, 8.556, 15.345], [3.382, 0.373, 19.516], [5.345, 8.956, 16.393], [6.266, 3.624, 16.664], [8.012, 7.219, 12.817], [9.426, 5.104, 15.293], [2.151, 5.126, 11.144], [9.638, 2.266, 15.553], [5.409, 7.503, 15.44], [6.692, 10.359, 14.334], [1.59, 5.661, 15.73], [0.082, 8.96, 16.609], [7.522, 0.538, 15.725], [5.121, 5.331, 11.174], [8.272, 2.231, 17.68], [3.221, 7.641, 17.633], [9.952, 9.055, 19.763], [8.771, 6.593, 14.663], [3.658, 7.427, 15.074]]}, "run_times": ["melt and quench of 2 cells with the learned potential PET-MAD, 64 runs (166 atoms): 2,394 to 5,449 s each on 4 vCPUs (AMD EPYC, Intel Xeon).", "r²SCAN relaxation, 128 runs (166 atoms): 111 to 646 s each on 16 vCPUs (AMD EPYC, Intel Xeon).", "HSE06 single point, 4 runs (166 atoms): 408 to 1,117 s each on 16 vCPUs (AMD EPYC, Intel Xeon)."]}